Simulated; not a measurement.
{"formula": "Ba3Sr3AgZn2", "space_group": "P-62m", "property": "orbital make-up of the electronic states", "method": {"name": "r²SCAN, with Löwdin's projections of the states", "program": "our DFT code", "known_error": "In our tests on 61 crystals, our DFT code and VASP agreed within 0.05 eV on a centre and 1 point on a share nine times in ten, but another choice of orbitals often changes a share by 10 to 60% of itself, and typically moves a centre by 0.1 eV, or by 0.3 for an early metal's d and 0.7 for a metal's p."}, "notes": ["Our DFT code projects the states on free atoms' orbitals, made orthogonal by Löwdin's method, and our own script averages over energy, so counts and shares are approximate.", "A shell's centre is the mean energy of the middle 80% of its filled states, over all its element's atoms, and its marks are the means around their 10% and 90% points. Its count includes its share of the bonds, so a formally empty shell has one too.", "In our tests against measurement (in arXiv:1505.05245 and arXiv:2007.11150), r²SCAN put the d states of Zn and Cd 1.6 to 3.2 eV too high.", "Energies are from the Fermi level, and states are counted down to −12 eV, or −17 for Ba 5p and Zn 3d. A shell may have gaps between its marks, so its centre is a mean and needn't be a level. Weight in a distant band can pull a mark far out, and the centre too.", "Densities of states are of both spins, and are converged to about 5%, except beside narrow peaks and in dips. Those at the Fermi level are averaged over about 0.1 eV, so beside a steep edge they take in its tail.", "The rest of the states lies in shells that aren't named, such as most elements' outer s, or in no orbital, as between the atoms. Most metals' empty p shells aren't projected on, so their neighbours' counts and shares take in part of that weight.", "The empty d shells of Ba and Sr are projected on for the shares, and not for the counts.", "The d shells of Ba and Sr are wide enough to take in part of the neighbours' states, so their weight at the Fermi level can be too high.", "These states are calculated without spin–orbit coupling, which would split Ba 5p.", "The remaining notes are on the crystal's structure and ground state.", "r²SCAN can give a metal moments that are too large, or that the real one lacks, and can choose the wrong order."], "caution": "The crystal's structure or ground state is in some doubt; see the notes after the results.", "structure": {"cell": {"a": 8.773, "c": 5.502}, "sites": [["Ba", "3f", 0.4007, 0, 0], ["Sr", "3g", 0.738, 0, 0.5], ["Ag", "1a", 0, 0, 0], ["Zn", "2d", "1/3", "2/3", 0.5]], "relaxed_in": "r²SCAN", "starting_structure": "a calculated one from the Alexandria database"}, "values": {"filled_shells": {"Ba 5p": {"electrons_per_atom": 6.0, "centre_eV": -14.48, "lower_mark_eV": -14.6, "upper_mark_eV": -14.4}, "Ag 4d": {"electrons_per_atom": 9.9, "centre_eV": -4.77, "lower_mark_eV": -4.8, "upper_mark_eV": -4.7}, "Zn 3d": {"electrons_per_atom": 10.0, "centre_eV": -7.18, "lower_mark_eV": -7.2, "upper_mark_eV": -7.1}}, "states_at_the_fermi_level_per_eV_per_atom": 0.8, "mean_states_per_eV_per_atom_in_ranges_from_the_fermi_level": {"−1.5 to 0 eV": 0.72, "−0.3 to 0 eV": 0.87, "0 to 0.3 eV": 1.15, "0 to 1.5 eV": 1.25}, "shares_at_the_fermi_level_percent": {"Ba 5d": 37, "Sr 4d": 35, "the rest": 28}, "states_at_the_fermi_level_per_eV_per_atom_of_its_element": {"Ba 5d": 0.88, "Sr 4d": 0.85, "Ag 4d": 0.02, "Zn 3d": 0.004}}, "ground_state": {"method": "r²SCAN", "program": "our DFT code", "energy_above_hull_meV_per_atom": 73, "magnetic_order": "ferrimagnetic", "kind_of_order_is_decided_in_this_method": false}, "notes_on_the_results": {"notes": ["Within 1.5 eV of the Fermi level the density of states, per eV and atom and averaged over about 0.1 eV, is highest (2.02) at +1.45 eV. Within 1.5 eV of the Fermi level it is lowest (0.39) at −0.75 eV.", "The remaining notes are on the crystal's structure and ground state.", "The magnetic order is undecided, since no other order was obtained on this structure."]}, "run_times": {"this_property": ["Our DFT code, r²SCAN single point with density of states, 4 runs (18 atoms, 5×5×5 k-mesh, 10×10×10 k-mesh for the density of states, spin-polarised): 23 to 27 min each on 16 vCPUs (AMD EPYC), summing to 1.7 h.", "Of these, the runs added for the analysis of the shells (methods run: r²SCAN) used 13 vCPU-hours.", "Of these, the runs added for the analysis of the Fermi level (methods run: r²SCAN) used 14 vCPU-hours.", "A calculation may also rest on runs that weren't added for it."]}}